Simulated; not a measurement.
{"formula": "CaB4S7", "space_group": "Pmn2_1", "property": "a calculation that gave no result", "of": {"calculation": "the study of a defect in HSE06", "settings": {"put": "Er", "on": "Ca"}}, "method": {"name": "the study of a defect in HSE06, for the crystal as relaxed in r²SCAN", "program": "VASP 6.6.1"}, "notes": ["The remaining notes are on the crystal's structure and ground state.", "The gap in r²SCAN is typically 20 to 30% too narrow, by our tests."], "structure": {"cell": {"a": 13.165, "b": 5.469, "c": 5.27}, "sites": [["Ca", "2a", 0, 0.1569, 0], ["B", "4b", 0.1228, 0.6694, 0.3721], ["B", "4b", 0.2475, 0.1744, 0.389], ["S", "2a", 0, 0.8238, 0.4878], ["S", "4b", 0.1232, 0.3328, 0.4668], ["S", "4b", 0.1255, 0.7124, 1.0106], ["S", "4b", 0.2402, 0.8385, 0.5111]], "relaxed_in": "r²SCAN", "starting_structure": "a calculated one from the Alexandria database"}, "ground_state": {"method": "r²SCAN", "program": "our DFT code", "energy_above_hull_meV_per_atom": 43, "magnetic_order": "none"}, "notes_on_the_results": {"notes": ["Not enough of the hybrid's runs finished soundly to give an energy."]}, "run_times": {"this_calculation": ["Our DFT code, r²SCAN single point (24 atoms, 36 k-points): 22 s on 4 vCPUs (Intel Xeon).", "Our DFT code, HSE06 single point with band energies (24 atoms, 18 k-points, bands at 6 k-points): 99 s on 16 vCPUs (AMD EPYC).", "Our DFT code, r²SCAN single point with band energies (24 atoms, 64 k-points, bands at 4 k-points): 52 s on 4 vCPUs (Intel Xeon).", "Our DFT code, r²SCAN DFPT Γ-point phonons, permittivity and Born charges with their ground state (24 atoms, 36 k-points, further k-points of its own for the field's response): 71 s on 16 vCPUs (AMD EPYC).", "Our DFT code, r²SCAN DFPT Γ-point phonons with their ground state (24 atoms, 100 k-points): 90 s on 16 vCPUs (AMD EPYC).", "pydefect, finite-size charge corrections, 25 runs: 3 to 6 s each on 4 vCPUs (AMD EPYC), summing to 93 s."]}}